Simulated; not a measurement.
{"formula": "CuInCr4S8", "space_group": "F-43m", "property": "surface energy and band edges", "of": {"face": "(2 1 0)", "terminations": ["In, with S at 0.37 Å beneath it as cut", "S, with CrS at 0.17 Å beneath it as cut"]}, "method": {"name": "r²SCAN on a slab", "program": "dft"}, "notes": ["The cut breaks 10.6 Cr–S (2.39 to 2.44 Å), 1.8 Cu–S (2.31 Å) and 1.8 In–S (2.44 Å) bonds per nm², for the two new faces together.", "The slab's two sides differ, so its energy and stress are their means, and any pair of numbers is in the order of the terminations.", "The slab is bare and stoichiometric. A learned potential (PET-OMat) chose its cut.", "The remaining notes are on the crystal's structure and ground state.", "r²SCAN can choose the wrong magnetic order, or give one to a crystal that really has none."], "caution": "Some of these results are doubtful; see the notes after them.", "structure": {"cell": {"a": 10.073}, "sites": [["Cu", "4a", 0, 0, 0], ["In", "4c", 0.25, 0.25, 0.25], ["Cr", "16e", 0.6304, 0.6304, 0.6304], ["S", "16e", 0.3897, 0.3897, 0.3897], ["S", "16e", 0.8676, 0.8676, 0.8676]], "relaxed_in": "r²SCAN", "starting_structure": "a calculated one from the Materials Cloud three-dimensional crystals database, as copied in the data set Massive Atomic Diversity", "slab": {"atoms": 140, "thickness_A": 22.5, "surface_cell": {"a": 10.09, "b": 12.32, "gamma": 65.8}}}, "values": {"mean_surface_energy_J_per_m2": null, "ionisation_energy_eV": null, "electron_affinity_eV": null}, "ground_state": {"method": "r²SCAN", "program": "dft", "energy_above_hull_meV_per_atom": 0, "magnetic_order": "antiferromagnetic"}, "notes_on_the_results": {"notes": ["As cut, the slab has an electric field inside, from a polar cut or from charge that passes between its sides, and it wasn't relaxed. Another termination of this face needn't have one. Such a field tilts a slab's levels, and makes its energy depend on its thickness. So its figures are unreliable, and none is given as a value.", "The remaining notes are on the crystal's structure and ground state.", "In its magnetic order, a distortion strains the crystal by up to 0.3% and shifts atoms by up to 0.01 Å, which is averaged out in the structure that is given.", "Without a U, the gap in r²SCAN of a compound with moments on an open d shell can be several times too narrow."], "on_the_method": {"known_error": "None applies, since it gives no value."}}, "run_times": {"this_property": ["The learned potential PET-OMat, first guess at the structure, which DFT may not use (28 atoms): 8 s on 4 vCPUs (Intel Xeon).", "The learned potential PET-OMat, screening and relaxations of candidate slabs, 7 runs: from 12 s (at most 96 atoms) to 2.7 min (at most 200 atoms, 2 faces) on 16 vCPUs (Intel Xeon), summing to 11 min.", "r²SCAN single point, 20 runs (spin-polarised): from 24 s (28 atoms, 60 k-points) to 9.0 min (168 atoms, 6 k-points, cell with vacuum) on 16 vCPUs (AMD EPYC), summing to 61 min.", "r²SCAN single point, 4 runs (28 atoms, spin-polarised): from 23 s (3×3×3 k-mesh) to 42 s (32 k-points) on 4 vCPUs (AMD EPYC), summing to 2.3 min.", "r²SCAN single point, 4 runs (spin-polarised, cell with vacuum): from 17 min (168 atoms, 20 k-points) to 56 min (140 atoms, 30 k-points) on 32 vCPUs (Intel Xeon), summing to 2.2 h.", "r²SCAN relaxation in a fixed cell, 4 runs (spin-polarised, cell with vacuum, 5 steps): from 73 s (56 atoms, 6 k-points) to 5.1 min (168 atoms, 4 k-points) on 16 vCPUs (AMD EPYC), summing to 13 min.", "r²SCAN single point with band energies, 2 runs (bands at 14 k-points, spin-polarised, cell with vacuum): 4.9 min (84 atoms, 12 k-points) and 18 min (168 atoms, 6 k-points) on 16 vCPUs (AMD EPYC).", "r²SCAN single point with band energies (28 atoms, 18 k-points, bands at 1 k-point, spin-polarised): 23 s on 4 vCPUs (AMD EPYC).", "HSE06 single point with band energies (28 atoms, 18 k-points, bands at 1 k-point, spin-polarised): 73 s on 16 vCPUs (AMD EPYC).", "HSE06 single point (56 atoms, 6 k-points, spin-polarised, cell with vacuum): 63 min on 32 vCPUs (AMD EPYC).", "HSE06 single point, out of memory (112 atoms, 4 k-points, spin-polarised, cell with vacuum): 26 s on 16 vCPUs (AMD EPYC).", "Together these used 133 vCPU-hours.", "These runs were for 7 cuts of its faces together."]}}